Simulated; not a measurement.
{"formula": "ZnAl2Te4", "space_group": "I-4", "property": "point defect", "of": {"defect": "Mg on Al's site", "site": ["Al", "2b", 0, 0, 0.5]}, "method": {"name": "r²SCAN+rVV10 supercell at one k-point, searched from several starting structures in PBEsol, corrected for its size, and set against HSE06's band edges", "program": "VASP 6.6.1, with our DFT code for the band edges and the permittivity, and pydefect 0.10.1 for the correction", "known_error": "Twenty-four acceptors' levels were 0.26 eV from measured ones on average, and mostly too deep; formation energies were 0.5 eV off for Schottky and Frenkel pairs, nearly all in halides, and a like calculation of neutral oxygen vacancies was 0.8 eV off."}, "notes": ["The remaining notes are on the crystal's structure and ground state.", "The gap in r²SCAN+rVV10 is typically 20 to 30% too narrow, by our tests.", "With spin–orbit coupling a gap in r²SCAN+rVV10 is usually too narrow, so it needn't be nearer the real one than the gap without."], "caution": "Some of these results are doubtful; see the notes after them.", "values": {"host_band_gap_eV": 2.44, "stable_charges": [0, -1], "transition_levels": [{"charges": "0/-1", "above_valence_band_eV": 0.09, "below_conduction_band_eV": 2.35, "kind": "shallow acceptor"}], "formation_energy_with_fermi_level_at_valence_band_top_eV": {"0": 1.29, "-1": 1.38}, "formation_energy_with_fermi_level_in_mid_gap_eV": 0.15, "growth_for_these_energies": {"favours_the_defect": "most", "chemical_potentials_from_elements_at_0_K_eV": {"Mg": -1.97, "Al": -1.27}, "in_equilibrium_with": ["solid ZnTe from the Materials Project", "solid MgTe from the Materials Project", "solid MgTe₂ from the Materials Project"]}}, "structure": {"cell": {"a": 6, "c": 11.829}, "sites": [["Zn", "2a", 0, 0, 0], ["Al", "2b", 0, 0, 0.5], ["Al", "2c", 0, 0.5, 0.25], ["Te", "8g", 0.2349, 0.2617, 0.6328]], "relaxed_in": "r²SCAN+rVV10", "starting_structure": "a calculated one from the Materials Project"}, "ground_state": {"method": "r²SCAN+rVV10", "program": "our DFT code", "energy_above_hull_meV_per_atom": 0, "magnetic_order": "none"}, "notes_on_the_results": {"notes": ["Charges from +1 to −1 were calculated, in a supercell of 56 atoms whose images lie 12.0 Å apart. There, at one mean-value k-point, away from Γ, VASP relaxed eight defect structures with PBEsol, and then, with r²SCAN+rVV10, the best at each charge that the defect held. A relaxation stops, often at its first step in the second functional, once it is predicted to gain under 4 meV more in the first or 8 meV in the second, and that gain is counted. One that runs out of steps may have up to 50 meV left. The size correction (after Kumagai and Oba) uses a static permittivity of 9.6 to 9.8 by axis. Of two sites it is on the one that is lowest at a charge of −1, by 0.00 eV in PBEsol. Its other charges were started only there, and on another site its levels may differ.", "Aligned by the mean electrostatic potential, HSE06's valence-band top lies 0.26 eV below r²SCAN+rVV10's, and its conduction-band bottom 0.15 eV above r²SCAN+rVV10's, whose gap is 2.04 eV with the supercell's settings. These values leave out spin–orbit coupling, which narrows the ground state's gap by 0.27 eV. Unless it is said below, a deep level stays put while those edges move, so its depth changes by that edge's shift.", "The level (0/−1) is shallow: no deeper state of its hole was found by a search that began in PBEsol, and a hydrogen-like model with a calculated band mass of 0.61 free-electron masses binds it by roughly 0.089 eV.", "At a charge of −1, it has 4 Te at 2.75 Å, where Al had 4 Te at 2.63 Å.", "With the Fermi level less than 1.07 eV below the conduction-band bottom its energy is below zero, so it would form until it had pushed the Fermi level back.", "Only the nearest neighbours are listed, so longer bonds may be left out. HSE06 often makes so wide a gap too narrow, by a few tenths of an eV or, in the widest, by over 2 eV, so levels may lie further from one edge or both than is given, and one just inside the true gap may be missed. The edges' error also passes into the formation energies of charged states, and of those with a shallow or localised carrier."]}, "run_times": {"this_property": ["Our DFT code, r²SCAN single point, 2 runs (7 atoms): 8 s (4×4×4 k-mesh) and 13 s (200 k-points) on 4 vCPUs (AMD EPYC).", "Our DFT code, r²SCAN single point with band energies, 3 runs (7 atoms): from 8 s (5×5×5 k-mesh, bands at 4 k-points) to 15 s (4×4×4 k-mesh, bands at 62 k-points) on 4 vCPUs (AMD EPYC), summing to 37 s.", "Our DFT code, HSE06 single point with band energies (7 atoms, 4×4×4 k-mesh, bands at 2 k-points): 48 s on 16 vCPUs (AMD EPYC).", "Our DFT code, r²SCAN DFPT Γ-point phonons, permittivity and Born charges with their ground state (7 atoms, 75 k-points, 7×7×7 k-mesh for the density and further k-points of its own for the field's response): 44 s on 16 vCPUs (AMD EPYC).", "pydefect, finite-size charge corrections, 7 runs: 2 to 3 s each on 4 vCPUs (AMD EPYC), summing to 17 s.", "Its runs, timed or not, include those on the perfect crystal, and any on an element, but not those behind its hull of competing phases."]}}